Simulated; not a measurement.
{"formula": "HgZnSe2", "space_group": "I-42d", "property": "spin–orbit splittings at the band edges", "method": {"name": "r²SCAN with spin–orbit coupling", "program": "dft", "known_error": "In our tests on 11 semiconductors with no atom heavier than tellurium, r²SCAN's split-off energies were typically 5% under the measured ones (in Carrier and Wei, arXiv:cond-mat/0403409), while its gaps are usually too narrow, and its spin splittings have had only one test against measurement (Sakano et al., arXiv:1205.3005)."}, "notes": ["The bands, and so the gap, were made self-consistent with spin–orbit coupling, with no atom moved."], "caution": "Some of these results are doubtful; see the notes after them.", "structure": {"cell": {"a": 5.914, "c": 11.631}, "sites": [["Hg", "4a", 0, 0, 0], ["Zn", "4b", 0, 0, 0.5], ["Se", "8d", 0.2815, 0.25, 0.125]], "relaxed_in": "r²SCAN+rVV10", "starting_structure": "a calculated one from the Alexandria database"}, "values": {"r²SCAN_gap_without_the_coupling_eV": 0.48, "r²SCAN_gap_with_the_coupling_eV": 0.39, "valence_top_at": "Γ", "conduction_bottom_at": "Γ", "valence_split_off_energy_eV": 0.3, "valence_spin_splitting_meV": 0, "valence_spin_splitting_coefficient_α_eV_Å": 0.18, "conduction_spin_splitting_meV": 0, "conduction_spin_splitting_coefficient_α_eV_Å": "under 0.05"}, "ground_state": {"method": "r²SCAN+rVV10", "program": "dft", "energy_above_hull_meV_per_atom": 17, "magnetic_order": "none"}, "notes_on_the_results": {"notes": ["r²SCAN's gap with the coupling, 0.39 eV, is well under HSE06's with spin–orbit coupling, 0.89, which can make the spin splittings many times too large.", "Without the coupling, the valence edge at Γ has three levels within 49 meV. With it, the second pair of levels there lies 30 meV lower than the first, and the third 322 meV lower. That fits one threefold level which the crystal field has split, with a split-off energy of 304 meV, though the levels' orbitals weren't examined.", "Without the coupling, the conduction edge isn't a threefold level that lies clear of the other bands, so it gets no split-off energy.", "Spins at the valence edge: the band's two branches lie within 1 meV of each other. Near Γ they part by 2αk, with a linear coefficient α of 0.18 eV Å across [0 0 1] and next to nothing along it. The spins turn the opposite way to k as k goes round the point, in Dresselhaus's pattern. Their component along any one axis makes up at most 50% of their squared length, with each direction of k weighted by its splitting squared. Rashba's pattern makes up 0% of the spins' squared length, with the same weights.", "Spins at the conduction edge: the band's two branches lie within 1 meV of each other. Near Γ they have no splitting that is linear in k, or one with a coefficient under 0.05 eV Å. The fit gives about 0.018, which is too small to be resolved here.", "The remaining notes are on the crystal's structure and ground state.", "Learned potentials relaxed some other structures of this formula and put them higher, and DFT didn't calculate them, so one may still be lower.", "In r²SCAN+rVV10, a gap as narrow as this crystal's is often half the real one, or less."]}, "run_times": {"this_property": ["r²SCAN single point, 2 runs (8 atoms): 8 s (75 k-points) and 15 s (200 k-points) on 4 vCPUs (AMD EPYC).", "r²SCAN single point with band energies, 2 runs (8 atoms, 147 k-points): 8 s (bands at 3 k-points) and 23 s (bands at 70 k-points) on 4 vCPUs (AMD EPYC).", "r²SCAN+SOC single point with band energies (8 atoms, 75 k-points, with a search for the band edges over many further k-points): 28 s on 16 vCPUs (AMD EPYC).", "Together these used 11 vCPU-minutes."]}}